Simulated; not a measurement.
{"formula": "Sc2Al", "space_group": "P6_3/mmc", "property": "relaxed structure and ground state", "method": {"name": "rev-vdW-DF2", "program": "VASP 6.6.1", "in_general": "The crystal is relaxed with density functional theory in VASP, a plane-wave PAW code, using rev-vdW-DF2, a nonlocal van der Waals functional, with spin. DFT starts from a learned potential's guess (PET-MAD or PET-OMat) where that lies near the starting structure, and from the starting structure too where the guess goes far. A few collinear magnetic orders are tried wherever a moment survives, and the relaxation keeps the starting symmetry unless such an order lowers it. All this is at 0 K, for perfectly ordered crystals, without zero-point energy, spin–orbit coupling or a Hubbard U. VASP gives the energies, forces and stresses, and our own optimiser moves the atoms and the cell, with the stress corrected for the finite cutoff."}, "values": {"volume_Å3_per_atom": 20.91, "density_g_per_cm3": 3.09, "formation_energy_eV_per_atom": -0.365, "band_gap_eV": 0.0, "magnetic_order": "none"}, "structure": {"cell": {"a": 4.87, "c": 6.107}, "sites": [["Sc", "2a", 0, 0, 0], ["Sc", "2c", "1/3", "2/3", 0.25], ["Al", "2d", "1/3", "2/3", 0.75]], "relaxed_in": "rev-vdW-DF2", "starting_structure": "a calculated one from the Materials Project", "before_relaxation": {"space_group": "P6_3/mmc", "cell": {"a": 4.893, "c": 6.161}, "sites": [["Sc", "2a", 0, 0, 0], ["Sc", "2c", "1/3", "2/3", 0.25], ["Al", "2d", "1/3", "2/3", 0.75]]}}, "notes_on_the_results": {"notes": ["Relaxed Sc₂Al: space group P6_3/mmc, 6 atoms in the primitive cell, 20.91 Å³ per atom, 3.09 g/cm³", "Neighbours: Sc1 has 8 Sc (2 at 3.05 and 6 at 3.20 Å) and 6 Al at 3.20 Å. Sc2 has 5 Al (3 at 2.81 and 2 at 3.05 Å) and 6 Sc at 3.20 Å. Al has 11 Sc (3 at 2.81, 2 at 3.05 and 6 at 3.20 Å).", "Formation energy: −0.365 eV per atom, from hcp Sc (space group P6_3/mmc) and fcc Al (space group Fm-3m).", "Magnetism: no moments. No lower state came from starting with parallel or opposed spins.", "Band gap (rev-vdW-DF2): none, so it is a metal. The density of states at the Fermi level, averaged over about 0.1 eV, is 1.42 per eV per atom."]}, "run_times": {"this_calculation": ["VASP, rev-vdW-DF2 single point, 10 runs: from 38 s (6 atoms, 288 k-points, light settings) to 3.9 min (6 atoms, 48 k-points, spin-polarised, light settings) on 16 vCPUs, summing to 18 min.", "The learned potential PET-OMat, finite-difference Hessian to precondition DFT's relaxation (6 atoms): 8 s on 4 vCPUs (AMD EPYC).", "VASP, rev-vdW-DF2 relaxation (6 atoms, 180 k-points, 3 steps): 5.9 min on 16 vCPUs (AMD EPYC).", "VASP, rev-vdW-DF2 single point with band energies (6 atoms, 448 k-points, bands at 104 k-points): 83 s on 16 vCPUs (AMD EPYC).", "Together these used 6.7 vCPU-hours."]}}